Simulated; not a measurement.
{"subject": "A step of wet etching: the Si–Ge bond of Si(GeH₃)(OH)₂–GeH₃, attacked in water by HOCl, as an oxidant, with 3 further water molecules", "context": "The cluster is a free molecule that stands for one site of SiGe, with no lattice to hold it. The etchant is met in hypochlorite baths. Clusters and etchants are crossed systematically, so this needn't be a workable etch, and one step's rate isn't a film's etch rate.", "cluster_smiles": "O[Si:1](O)([GeH3])[GeH3:2]", "etchant_smiles": "[OH:3][Cl:4]", "numbered_atoms": "1 is the centre, 2 leaves it, and 3 or an atom like it attacks, and parts from 4. Protons on N, O, S and halogens are free to move, so the names are of the starting forms.", "total_charge": 0, "method": {"search": "A learned potential (OrbMol-v2), with a correction for the solvent that we fitted to DFT, searched at random for the complexes, intermediates and saddles, with protons passing directly or by way of the other molecules. It kept only paths on which the named etchant breaks the named bond, though a water may bind the centre too, and which leave the cluster's other bonds whole. So an attack by another of the molecules, on another bond or on a capping group may be faster. Most of that search ran on a quicker network that we taught to copy the potential, which then refined the lowest. All structures are closed shells, so no path by way of radicals, or of the solid's own electrons and holes, was searched.", "structures_and_vibrations": "B3LYP-D4 in PySCF, in a C-PCM continuum of water with SMD's radii (but at least 2 Å for metals), then converged the lowest candidates, followed each saddle downhill to both its ends by relaxations in short steps, and gave the vibrations, by differences of its forces. Its basis is def2-SVP on H to F, and def2-TZVP on heavier atoms without the main groups' f functions, with diffuse functions on N, chalcogens and halogens. Every structure, vibration and energy here is from DFT or beyond. ", "energies": "Final energies are single points by PySCF, in the def2-TZVPD basis with density fitting, in SMD's continuum of water at 25 °C, with SMD18's radii for Br and I and at least 2 Å for each metal. Elements past Kr have def2's scalar-relativistic core potentials, and there is no other relativity, no spin–orbit coupling and no counterpoise correction. The second continuum is C-PCM, with 1.2 times the van der Waals radii (1.32 Å for H, and at least 2.4 Å for metals) and no surface tensions. The values in a vacuum are on the same structures. There most ions with two or more negative charges don't bind their last electrons, which only the basis holds in. CCSD(T) is a composite estimate of its basis limit in a vacuum, with ωB97M-V's solvation energy added: Hartree–Fock in quadruple zeta, MP2's correlation extrapolated from triple and quadruple zeta (both by PySCF), and Psi4's DLPNO-CCSD(T) less its local MP2 in triple zeta, with its normal cut-offs, but for a tight one on pairs and looser ones on triples. The bases are jun-cc-pV(n+d)Z for H, B to F and Al to Cl, cc-pwCVnZ for the d block, and aug-cc-pwCVnZ less its highest diffuse shell for the heavier p block, with core potentials from Cu on. The d block's outer cores and the heavier p block's d shells are correlated, and other cores are frozen. On 14 small reactions of ours, the local approximation was 0.014 eV (0.6% of their mean size) from canonical CCSD(T) on average, and at most 0.04 eV (3%), and bound every complex a little too weakly.", "charges_and_bond_orders": "Charges, Wiberg's bond orders (both in intrinsic atomic orbitals) and frontier levels are ωB97M-V's in SMD. Atoms are numbered by their lines in that point's own structure, and angles are in degrees.", "free_energies": "A free energy adds to each method's energy the zero-point and thermal terms of a rigid rotor and harmonic oscillator, with Grimme's free-rotor entropy for soft modes, at 1 mol/L. Each state is the lowest arrangement that was found for it, with no symmetry number or entropy of conformers, so values are for one bond. Changes of conformer and of hydrogen bonds, the moves of protons away from an intermediate's centre or within the reactants' and products' complexes, and a metal's uptake of water are all taken to be fast.", "barriers_and_rates": "The barrier is the largest rise in free energy along the path, from the separate reactants, their complex, or any intermediate that is reached before that rise's top. B3LYP-D4, with estimated thermal terms, judges which minima off the path are so reached. But where such a minimum seemed deep enough to raise the barrier, and its way in lay within about 30 kJ/mol of that top, ωB97M-V at 25 °C settles it for all methods. Every method's barrier is along the path that is lowest by ωB97M-V, which needn't be its own lowest. Rates are Eyring's, with no tunnelling or recrossing. The continuum is that of pure water at 25 °C at every temperature, which is a rough stand-in for a hot or concentrated bath, and its own entropy is counted in the energy. Bringing molecules together costs a gas's entropy here, so a barrier from the separate reactants probably grows too fast with temperature, by roughly 15 kJ/mol in 100 K, and these rates give no reliable activation energy."}, "known_errors": "These calculations missed their check against measurements, in every method. On 31 measured rates of molecules in water, ωB97M-V's barriers are 13 kJ/mol (17%) off on average, which is over a hundredfold in rate. It orders 49 of 53 clearly different pairs of molecules' rates rightly, but its differences are about as far off as the measured ones are large. Against 19 etch rates of Si, Ge and their compounds, each taken as one site's barrier, it's 27 kJ/mol (30%) off, and orders only 16 of 21 clear pairs rightly, so it doesn't predict selectivities. Its 22 activation energies are 30 kJ/mol (51%) too low on average. No molecule tested an oxidation, fluoride's attack on Si, or any bond of Si or Ge but Si–O, and nothing tested HfO₂, ZrO₂, a low-k film or any III–V compound but AlN. For bonds of Ge, ωB97M-V rightly makes SiGe slower than Si in TMAH, but with a barrier 40 kJ/mol (46%) too high. That of Ge in H₂O₂ is 57 (83%) too high, which wrongly makes it slower than Si there, though it really etches far faster. The products' complex is the lowest oxidised form that was found, which may lie further steps beyond the last saddle. The search sought only the transfer of the oxidant's O, and not of its Cl, which may be much faster. In our own tests, three new searches in place of the one, with an earlier and less thorough way of following them up, moved 102 barriers by 4 kJ/mol (6%) on average, 13 of them by over 10, and by at most 26. Converging and vibrating the structures again in a triple-zeta basis on every atom moved 21 smaller cases' barriers by 1.2 kJ/mol (1.4%) on average, and by at most 4. The forces leave out the grid's response. Adding it, on a finer grid, moved 34 structures' free energies by 0.3 kJ/mol on average (0.4% of a typical barrier), and by at most 3.", "separate_reactants": {"about": "The zero of every level is the cluster alone at 1 mol/L, and the etchant together with its waters at 1 mol/L, each in the continuum.", "cluster": {"centre": "Si2", "centre's_charge": 1.14, "centre's_neighbours": [{"atoms": "Si2–Ge5", "group": "GeH₃, which leaves", "length_ang": 2.399, "bond_order": 0.91, "charge": 0.15}, {"atoms": "Si2–O1", "group": "OH", "length_ang": 1.664, "bond_order": 0.75, "charge": -0.91, "hydrogen_bonds_accepted": 0, "angle_from_the_leaving_atom": 110}, {"atoms": "Si2–O3", "group": "OH", "length_ang": 1.664, "bond_order": 0.75, "charge": -0.91, "hydrogen_bonds_accepted": 0, "angle_from_the_leaving_atom": 110}, {"atoms": "Si2–Ge4", "group": "GeH₃", "length_ang": 2.386, "bond_order": 0.94, "charge": 0.19, "angle_from_the_leaving_atom": 115}], "highest_filled_eV": -9.09, "lowest_empty_eV": 0.843}, "etchant_with_its_waters": {"molecules": "HOCl + 3 H₂O", "highest_filled_eV": -10.397}}, "mechanism": "oxidation in several steps", "lowest_path_found": [{"point": "the reactants' complex", "molecules": "Ge₂SiH₈O₂ + HOCl + 3 H₂O", "free_energy_at_25_C_kJ_per_mol": {"ωB97M-V": 20.9, "PBE0-D3(BJ)": 16.5, "r²SCAN-D4": 17.2, "LC-ωPBE-D3(BJ)": 19.5, "ωB97M-V in C-PCM": 20.7}, "energy_without_thermal_terms_by_ωB97M-V_kJ_per_mol": -39.5, "centre": "Si2", "centre's_charge": 1.09, "centre's_neighbours": [{"atoms": "Si2–Ge5", "group": "GeH₃, which leaves", "length_ang": 2.394, "bond_order": 0.93, "charge": 0.18}, {"atoms": "Si2–O1", "group": "OH", "length_ang": 1.664, "bond_order": 0.76, "charge": -0.89, "hydrogen_bonds_accepted": 1, "angle_from_the_leaving_atom": 111}, {"atoms": "Si2–O3", "group": "OH", "length_ang": 1.674, "bond_order": 0.73, "charge": -0.87, "hydrogen_bonds_accepted": 1, "angle_from_the_leaving_atom": 105}, {"atoms": "Si2–Ge4", "group": "GeH₃", "length_ang": 2.392, "bond_order": 0.94, "charge": 0.19, "angle_from_the_leaving_atom": 115}]}, {"point": "saddle 1", "what": "Between the two ends of its descents, Si2–O6 forms and H19 moves from O6 to O9.", "unstable_mode_per_cm": "350i", "that_mode_mostly_changes": ["O6–H19", "O9–H19"], "free_energy_at_25_C_kJ_per_mol": {"ωB97M-V": 64.8, "PBE0-D3(BJ)": 62.2, "r²SCAN-D4": 53.6, "LC-ωPBE-D3(BJ)": 66.9, "ωB97M-V in C-PCM": 70.4}, "energy_without_thermal_terms_by_ωB97M-V_kJ_per_mol": 9.8, "note": "By ωB97M-V, with the thermal terms, it lies under a neighbouring minimum, and so is no barrier from that side.", "centre": "Si2", "centre's_charge": 1.15, "centre's_neighbours": [{"atoms": "Si2–Ge5", "group": "GeH₃, which leaves", "length_ang": 2.408, "bond_order": 0.89, "charge": 0.15}, {"atoms": "Si2–O1", "group": "OH", "length_ang": 1.723, "bond_order": 0.62, "charge": -0.94, "hydrogen_bonds_accepted": 0, "angle_from_the_leaving_atom": 98}, {"atoms": "Si2–O3", "group": "OH", "length_ang": 1.688, "bond_order": 0.7, "charge": -0.86, "hydrogen_bonds_accepted": 1, "angle_from_the_leaving_atom": 118}, {"atoms": "Si2–Ge4", "group": "GeH₃", "length_ang": 2.402, "bond_order": 0.9, "charge": 0.15, "angle_from_the_leaving_atom": 119}, {"atoms": "Si2–O6", "group": "O(Cl)", "length_ang": 2.208, "bond_order": 0.25, "charge": -0.66, "hydrogen_bonds_accepted": 1, "angle_from_the_leaving_atom": 81}], "other_changing_bonds": [{"atoms": "O6–H19", "length_ang": 1.281, "bond_order": 0.36}, {"atoms": "O9–H19", "length_ang": 1.147, "bond_order": 0.48}]}, {"point": "intermediate 1", "what": "an adduct", "molecules": "Ge₂SiH₈O₃Cl⁻ + H₃O⁺ + 2 H₂O", "free_energy_at_25_C_kJ_per_mol": {"ωB97M-V": 70.8, "PBE0-D3(BJ)": 65.0, "r²SCAN-D4": 51.2, "LC-ωPBE-D3(BJ)": 78.7, "ωB97M-V in C-PCM": 77.9}, "energy_without_thermal_terms_by_ωB97M-V_kJ_per_mol": 6.1, "centre": "Si2", "centre's_charge": 1.2, "centre's_neighbours": [{"atoms": "Si2–Ge5", "group": "GeH₃, which leaves", "length_ang": 2.436, "bond_order": 0.82, "charge": 0.14}, {"atoms": "Si2–O1", "group": "OH", "length_ang": 1.716, "bond_order": 0.65, "charge": -0.84, "hydrogen_bonds_accepted": 1, "angle_from_the_leaving_atom": 121}, {"atoms": "Si2–O3", "group": "OH", "length_ang": 1.76, "bond_order": 0.56, "charge": -0.96, "hydrogen_bonds_accepted": 0, "angle_from_the_leaving_atom": 92}, {"atoms": "Si2–Ge4", "group": "GeH₃", "length_ang": 2.411, "bond_order": 0.88, "charge": 0.12, "angle_from_the_leaving_atom": 121}, {"atoms": "Si2–O6", "group": "O(Cl)", "length_ang": 1.851, "bond_order": 0.47, "charge": -0.7, "hydrogen_bonds_accepted": 1, "angle_from_the_leaving_atom": 81}]}, {"point": "saddle 2", "what": "Between the two ends of its descents, Ge5–O6 forms, Si2–Ge5 breaks and O6–Cl7 breaks.", "unstable_mode_per_cm": "259i", "that_mode_mostly_changes": ["O6–Cl7", "Ge5–O6", "Si2–O6"], "free_energy_at_25_C_kJ_per_mol": {"ωB97M-V": 86.2, "PBE0-D3(BJ)": 72.9, "r²SCAN-D4": 49.1, "LC-ωPBE-D3(BJ)": 101.4, "ωB97M-V in C-PCM": 95.4}, "energy_without_thermal_terms_by_ωB97M-V_kJ_per_mol": 22.2, "centre": "Si2", "centre's_charge": 1.24, "centre's_neighbours": [{"atoms": "Si2–Ge5", "group": "GeH₃, which leaves", "length_ang": 2.479, "bond_order": 0.74, "charge": 0.14}, {"atoms": "Si2–O1", "group": "OH", "length_ang": 1.7, "bond_order": 0.68, "charge": -0.86, "hydrogen_bonds_accepted": 1, "angle_from_the_leaving_atom": 124}, {"atoms": "Si2–O3", "group": "OH", "length_ang": 1.748, "bond_order": 0.57, "charge": -0.95, "hydrogen_bonds_accepted": 0, "angle_from_the_leaving_atom": 89}, {"atoms": "Si2–Ge4", "group": "GeH₃", "length_ang": 2.407, "bond_order": 0.88, "charge": 0.12, "angle_from_the_leaving_atom": 119}, {"atoms": "Si2–O6", "group": "O(Cl)", "length_ang": 1.815, "bond_order": 0.5, "charge": -0.66, "hydrogen_bonds_accepted": 1, "angle_from_the_leaving_atom": 77}], "other_changing_bonds": [{"atoms": "Ge5–O6", "length_ang": 2.713, "bond_order": 0.1}, {"atoms": "O6–Cl7", "length_ang": 1.847, "bond_order": 0.85}]}, {"point": "the products' complex", "molecules": "Ge₂SiH₈O₃ + Cl⁻ + H₃O⁺ + 2 H₂O", "free_energy_at_25_C_kJ_per_mol": {"ωB97M-V": -392.3, "PBE0-D3(BJ)": -382.1, "r²SCAN-D4": -394.4, "LC-ωPBE-D3(BJ)": -388.1, "ωB97M-V in C-PCM": -376.8}, "energy_without_thermal_terms_by_ωB97M-V_kJ_per_mol": -464.6, "centre": "Si2", "centre's_charge": 1.53, "centre's_neighbours": [{"atoms": "Si2–Ge5", "group": "GeH₃(O), which leaves", "length_ang": 3.18, "bond_order": 0, "charge": 0.81}, {"atoms": "Si2–O1", "group": "OH", "length_ang": 1.643, "bond_order": 0.78, "charge": -0.92, "hydrogen_bonds_accepted": 0}, {"atoms": "Si2–O3", "group": "OH", "length_ang": 1.645, "bond_order": 0.77, "charge": -0.93, "hydrogen_bonds_accepted": 0}, {"atoms": "Si2–Ge4", "group": "GeH₃", "length_ang": 2.377, "bond_order": 0.91, "charge": 0.17}, {"atoms": "Si2–O6", "group": "O(Ge)", "length_ang": 1.66, "bond_order": 0.7, "charge": -0.95, "hydrogen_bonds_accepted": 1}], "imaginary_modes_counted_as_real_per_cm": ["5i"]}], "barrier": {"at_25_C_kJ_per_mol": {"ωB97M-V": 86.2, "PBE0-D3(BJ)": 72.9, "r²SCAN-D4": 53.6, "LC-ωPBE-D3(BJ)": 101.4, "ωB97M-V in C-PCM": 95.4}, "range_over_the_methods_kJ_per_mol": 47.8, "that_range_as_percent_of_ωB97M-V's_barrier": 55, "by_ωB97M-V_it_runs": "from the separate reactants to saddle 2", "its_parts_by_ωB97M-V_kJ_per_mol": {"energy_in_a_vacuum": 41.3, "the_continuum": -19.2, "zero_point_energy": 7.0, "thermal_enthalpy": -2.4, "minus_T_times_entropy": 59.4}, "the_same_rise_by_the_structures'_B3LYP-D4_kJ_per_mol": 68.5}, "rates": [{"celsius": 25, "barrier_by_ωB97M-V_kJ_per_mol": 86.2, "log10_of_the_rate_per_second_with_1_mol_per_L_of_etchant": {"ωB97M-V": -2.3, "PBE0-D3(BJ)": 0.0, "r²SCAN-D4": 3.4, "LC-ωPBE-D3(BJ)": -5.0, "ωB97M-V in C-PCM": -3.9}, "log10_of_the_dilute_rate_constant_from_the_separate_reactants_by_ωB97M-V_L_per_mol_s": -2.3}, {"celsius": 80, "barrier_by_ωB97M-V_kJ_per_mol": 97.4, "log10_of_the_rate_per_second_with_1_mol_per_L_of_etchant": {"ωB97M-V": -1.5, "PBE0-D3(BJ)": 0.4, "r²SCAN-D4": 3.3, "LC-ωPBE-D3(BJ)": -3.8, "ωB97M-V in C-PCM": -2.9}}], "net_reaction": {"about": "That bond's reaction with the neutral reagent, between separate molecules in the continuum with no explicit water, each at 1 mol/L but for water, which is pure. The path's own products may differ from these, as by taking up water. Against eight measured equilibria, ωB97M-V's net reactions are 28 kJ/mol (109%) too favourable for the four in which HF replaces a borate's OH, and 6 (47%) off on average for the rest.", "smiles": "OCl + O[Si](O)([GeH3])[GeH3] >> Cl + O[Si](O)([GeH3])[O][GeH3]", "free_energy_at_25_C_kJ_per_mol": {"ωB97M-V": -385.3, "PBE0-D3(BJ)": -365.8, "r²SCAN-D4": -380.2, "LC-ωPBE-D3(BJ)": -382.6, "CCSD(T)": -386.3, "ωB97M-V in C-PCM": -385.3}, "energy_without_thermal_terms_by_ωB97M-V_kJ_per_mol": -390.2}, "starts_in_the_search": 7286, "series": ["Si–GeH₃, with OH or GeH₃ on the centre, in which what changes is the number of GeH₃ groups on the centre", "Si(GeH₃)–GeH₃, with H or OH on the centre, in which what changes is the number of OH groups on the centre", "Si(GeH₃)–GeH₃, with OH or F on the centre, in which what changes is the number of F groups on the centre", "M(OH)₂ with two M′H₃ groups, one of which leaves, in which what changes is the elements M and M′", "Si(GeH₃)(OH)₂–GeH₃ with each etchant"], "structures_ang": {"the separate cluster": ["O -1.335 -1.035 1.150", "Si -0.541 0.064 0.185", "O -1.574 1.255 -0.349", "Ge 1.015 1.164 1.622", "Ge 0.428 -1.064 -1.697", "H -1.884 -1.717 0.731", "H -2.167 1.060 -1.092", "H 0.290 1.842 2.804", "H 2.030 0.153 2.190", "H 1.793 2.245 0.845", "H 1.190 -0.071 -2.600", "H 1.421 -2.152 -1.238", "H -0.665 -1.744 -2.552"], "the reactants' complex": ["O -1.274 -0.570 0.307", "Si 0.041 -0.480 -0.709", "O 1.118 0.652 -0.108", "Ge 1.026 -2.660 -0.693", "Ge -0.608 0.338 -2.864", "O 0.097 3.016 0.347", "Cl 0.554 4.004 -0.964", "O 2.092 -0.089 2.236", "O -0.376 -1.064 2.919", "O -2.499 1.830 0.453", "H -1.814 0.266 0.378", "H 0.546 2.126 0.165", "H 0.059 -3.694 -1.305", "H 2.326 -2.669 -1.522", "H 1.363 -3.103 0.746", "H -1.529 -0.682 -3.565", "H 0.625 0.570 -3.762", "H -1.374 1.671 -2.738", "H 1.573 0.402 0.754", "H 2.734 -0.812 2.163", "H 1.266 -0.508 2.587", "H -0.414 -2.015 3.102", "H -0.795 -0.958 2.034", "H -1.714 2.412 0.380", "H -3.022 2.016 -0.342"], "saddle 1": ["O -2.257 2.001 0.092", "Si -1.335 0.603 0.496", "O -1.902 -0.289 -0.821", "Ge -2.242 0.182 2.680", "Ge 0.862 1.572 0.318", "O -0.114 -1.206 0.830", "Cl -0.918 -2.681 1.176", "O 3.790 -0.705 -0.740", "O 1.405 -1.833 -0.957", "O -0.162 -0.931 -2.843", "H -2.229 2.728 0.731", "H -2.658 0.144 -1.250", "H -3.548 -0.647 2.625", "H -1.284 -0.530 3.659", "H -2.619 1.540 3.325", "H 1.305 1.662 -1.161", "H 1.996 0.870 1.096", "H 0.787 3.025 0.850", "H 0.721 -1.522 -0.089", "H 4.199 -0.522 -1.601", "H 3.687 0.166 -0.323", "H -0.838 -0.661 -2.173", "H 0.930 -1.487 -1.777", "H 2.295 -1.374 -0.888", "H 0.130 -0.104 -3.256"], "intermediate 1": ["O 0.491 -0.359 1.473", "Si -0.906 -0.630 0.515", "O -0.514 -2.345 0.452", "Ge -3.000 -0.946 1.668", "Ge -0.806 -0.452 -1.913", "O -1.120 1.201 0.355", "Cl -1.382 2.160 1.806", "O 3.437 -0.408 -1.290", "O 2.361 1.103 0.513", "O 0.860 2.689 -0.806", "H 0.886 -1.187 1.789", "H -1.198 -2.900 0.050", "H -2.821 -1.088 3.202", "H -3.672 -2.269 1.211", "H -4.056 0.167 1.455", "H -1.756 -1.522 -2.513", "H 0.615 -0.844 -2.401", "H -1.157 0.883 -2.610", "H 0.040 2.242 -0.477", "H 3.887 -1.186 -0.923", "H 2.703 -0.767 -1.817", "H 1.628 0.527 0.949", "H 2.818 0.503 -0.176", "H 1.849 1.821 -0.019", "H 0.812 3.605 -0.490"], "saddle 2": ["O -0.675 -1.930 -0.423", "Si -0.029 -1.109 0.919", "O -1.455 -1.465 1.865", "Ge 1.530 -2.342 2.277", "Ge -0.373 1.306 1.353", "O 1.231 -0.313 -0.118", "Cl 2.452 -1.356 -1.029", "O -1.377 -0.596 -2.666", "O 0.486 1.048 -2.210", "O -0.312 3.460 -1.761", "H -1.425 -2.494 -0.178", "H -1.387 -1.243 2.806", "H 1.043 -2.425 3.748", "H 1.693 -3.813 1.813", "H 2.956 -1.743 2.329", "H 0.665 2.371 0.928", "H -1.728 1.725 0.729", "H -0.531 1.433 2.892", "H 0.175 2.000 -2.011", "H -1.188 -1.134 -1.851", "H -2.269 -0.236 -2.539", "H 0.812 0.613 -1.350", "H -0.329 0.466 -2.482", "H -0.205 3.665 -0.817", "H 0.240 4.112 -2.223"], "the products' complex": ["O 0.205 1.216 1.906", "Si 0.748 -0.221 1.324", "O 2.085 -0.053 0.381", "Ge 1.322 -1.621 3.157", "Ge -0.551 -2.432 -0.557", "O -0.484 -0.859 0.411", "Cl 1.692 1.840 -2.064", "O -2.013 0.866 -0.834", "O -0.543 2.895 -0.177", "O -0.918 0.471 -3.083", "H -0.064 1.916 1.266", "H 2.014 0.523 -0.422", "H 2.366 -0.938 4.063", "H 1.917 -2.954 2.660", "H 0.077 -1.939 4.009", "H -1.999 -2.472 -1.050", "H 0.474 -2.287 -1.688", "H -0.200 -3.547 0.435", "H -1.518 0.192 -0.261", "H -1.651 0.678 -1.794", "H -1.600 1.759 -0.581", "H 0.201 2.764 -0.819", "H -0.763 3.840 -0.184", "H -0.025 0.841 -2.864", "H -0.772 -0.478 -3.233"]}, "run_times": ["search by a learned potential (OrbMol-v2) plus a model of solvation (25 atoms): 645 s on 32 vCPUs (Intel Xeon).", "convergence of saddles, with the descents to their ends, by B3LYP-D4 in C-PCM water, in PySCF, 3 runs (25 atoms): 768 to 1,233 s each on 8 vCPUs (AMD EPYC).", "relaxation of the lowest candidates by B3LYP-D4 in C-PCM water, in PySCF, 3 runs (25 atoms): 483 to 586 s each on 8 vCPUs (AMD EPYC).", "vibrations by B3LYP-D4 in C-PCM water, in PySCF, 8 runs (13 to 25 atoms): 135 to 1,141 s each on 16 vCPUs (AMD EPYC, Intel Xeon).", "def2-TZVPD single points in PySCF, in four functionals in SMD water, and in ωB97M-V also in C-PCM and a vacuum, 11 runs (2 to 25 atoms): 9 to 1,510 s each on 4 vCPUs (AMD EPYC, Intel Xeon).", "search by a learned potential (OrbMol-v2) plus a model of solvation, 3 runs (12 to 14 atoms): 92 to 254 s each on 16 vCPUs (AMD EPYC, Intel Xeon).", "relaxation of the lowest candidates by B3LYP-D4 in C-PCM water, in PySCF, 5 runs (2 to 14 atoms): 16 to 197 s each on 4 vCPUs (AMD EPYC).", "vibrations by B3LYP-D4 in C-PCM water, in PySCF, 3 runs (2 to 12 atoms): 7 to 210 s each on 4 vCPUs (AMD EPYC).", "search by a learned potential (OrbMol-v2) plus a model of solvation, 2 runs (2 to 3 atoms): 9 to 51 s each on 4 vCPUs (AMD EPYC)."]}